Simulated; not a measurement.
{"formula": "Mg3TiPt12", "space_group": "P4/mmm", "property": "relaxed structure and formation energy", "method": {"name": "r²SCAN", "program": "our DFT code", "known_error": "On alloys and other crystals with few anions or none in our tests, it missed measured formation enthalpies by 0.05 eV per atom and volumes by 1.5% on average. Its competing phases and elements may have used any of our builds. Put on one zero, their energies agreed within 0.13 meV per atom in nine of ten, but about one magnetic run in fifty ended in another state."}, "notes": ["A learned potential took the relaxation's first steps, and DFT finished it. No distortion of lower symmetry was looked for, except any that an order of spins or orbitals brings, so the crystal may be unstable against one.", "The values with spin–orbit coupling rest on a further run, with no atom moved. All the others leave it out. In our tests on six compounds, our DFT code and VASP differed by 0.01 eV per atom on average in the coupling's effect on the formation energy.", "The hull is built from a list of measured and predicted phases of these elements, in the same method. Most of those were relaxed by a learned potential and then loosely by DFT, which in a few left the potential's cell as it was.", "In our tests the cohesive energies of 22 transition metals missed by 0.4 eV per atom on average, and a compound carries its elements' errors in proportion.", "The states at the Fermi level are averaged over about 0.1 eV.", "A label such as Mg1 counts that element's sites, in the structure's order.", "The formation energy is relative to hcp Mg, ω-Ti (lower in r²SCAN than its usual form) and fcc Pt.", "Our list of phases has no other structure of this formula, so none was compared."], "structure": {"cell": {"a": 3.924, "c": 15.695}, "sites": [["Mg", "1a", 0, 0, 0], ["Mg", "2g", 0, 0, 0.2495], ["Ti", "1b", 0, 0, 0.5], ["Pt", "1c", 0.5, 0.5, 0], ["Pt", "1d", 0.5, 0.5, 0.5], ["Pt", "2h", 0.5, 0.5, 0.2512], ["Pt", "4i", 0, 0.5, 0.1253], ["Pt", "4i", 0, 0.5, 0.378]], "relaxed_in": "r²SCAN", "before_relaxation": {"source": "a calculated one from the Alexandria database", "space_group": "P4/mmm", "cell": {"a": 3.956, "c": 15.812}, "sites": [["Mg", "1a", 0, 0, 0], ["Mg", "2g", 0, 0, 0.2495], ["Ti", "1b", 0, 0, 0.5], ["Pt", "1c", 0.5, 0.5, 0], ["Pt", "1d", 0.5, 0.5, 0.5], ["Pt", "2h", 0.5, 0.5, 0.2514], ["Pt", "4i", 0, 0.5, 0.1254], ["Pt", "4i", 0, 0.5, 0.3782]]}}, "values": {"formation_energy_eV_per_atom": -0.722, "energy_above_hull_meV_per_atom": 3, "cohesive_energy_eV_per_atom": 5.6, "band_gap_eV": 0.0, "states_at_fermi_level_per_eV_per_atom": 0.76, "unenhanced_sommerfeld_coefficient_mJ_per_K2_per_mol_of_atoms": 1.8, "density_g_per_cm3": 16.91, "volume_Å3_per_atom": 15.11, "magnetic_order": "none", "formation_energy_with_spin_orbit_eV_per_atom": -0.694, "band_gap_with_spin_orbit_eV": 0.0, "states_at_fermi_level_with_spin_orbit_per_eV_per_atom": 0.81, "dimensions_of_bonding": 3, "is_polar": false, "nearest_neighbours_Å": {"Pt–Pt": 2.74, "Ti–Pt": 2.74, "Mg–Pt": 2.76}, "neighbours": {"Mg1 and Mg2": "12 Pt at 2.76 to 2.81 Å [cuboctahedron]", "Ti": "12 Pt (8 at 2.74 and 4 at 2.77 Å) [cuboctahedron]", "Pt1, Pt3 and Pt4": "4 Mg at 2.76 to 2.78 Å and 8 Pt at 2.77 to 2.79 Å [cuboctahedron]", "Pt2": "8 Pt at 2.74 Å and 4 Ti at 2.77 Å [cuboctahedron]", "Pt5": "2 Ti at 2.74 Å, 8 Pt (2 at 2.74, 4 at 2.77 and 2 at 2.79 Å) and 2 Mg at 2.81 Å [cuboctahedron]"}, "shortest_distances_of_other_pairs_Å": {"Mg–Mg": 3.92, "Ti–Ti": 3.92, "Mg–Ti": 3.93}, "lowest_mixture_of_other_formulas": [{"formula": "MgTiPt6", "space_group": "P4/mmm", "share_of_atoms": 0.5, "formation_energy_eV_per_atom": -0.824, "structure_is_from": "Alexandria"}, {"formula": "MgPt3", "space_group": "Pm-3m", "share_of_atoms": 0.5, "formation_energy_eV_per_atom": -0.625, "structure_is_from": "the Materials Project"}], "energy_above_that_mixture_meV_per_atom": 3}, "notes_on_the_results": {"notes": ["The relaxed crystal is itself among the listed phases, one from Alexandria.", "No lower state came from starting with parallel or opposed spins."]}, "run_times": {"relaxation_and_ground_state": ["The learned potential PET-MAD, first guess at the structure, which DFT may not use (16 atoms): 18 s on 4 vCPUs (AMD EPYC).", "Our DFT code, r²SCAN single point, 2 runs (16 atoms): 17 s (32 k-points, spin-polarised) and 20 s (243 k-points, light settings) on 4 vCPUs (Intel Xeon).", "Our DFT code, r²SCAN single point, 13 runs (16 atoms): from 7 s to 37 s (both of those: 243 k-points, spin-polarised, light settings) on 16 vCPUs, summing to 3.0 min.", "Our DFT code, r²SCAN relaxation (16 atoms, 196 k-points, 5 steps): 20 s on 16 vCPUs (Intel Xeon).", "Our DFT code, r²SCAN single point with band energies (16 atoms, 196 k-points, bands at 111 k-points): 22 s on 16 vCPUs (Intel Xeon).", "Our DFT code, r²SCAN single point with density of states (16 atoms, 98 k-points, 784-point k-mesh for the density of states): 19 s on 16 vCPUs (Intel Xeon).", "Our DFT code, r²SCAN+SOC single point with density of states (16 atoms, 98 k-points, 784-point k-mesh for the density of states): 68 s on 16 vCPUs (Intel Xeon).", "Together these used 86 vCPU-minutes."]}}